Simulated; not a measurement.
{"what": "The least recoil energy that knocks HfCl₄ off a surface, as in sputtering and in the ion step of plasma atomic layer etching", "surface": "amorphous HfO₂ with 6.7 OH per nm², then modified (OH replaced by Cl: 8 in the cell, or 6.7 per nm²)", "kick": "It's given to the group HfCl₄, led by its Hf, with ligands that it shared with its neighbours, along the outward normal. All its atoms get the same velocity, whereas a real collision usually hits one. Of a recoil of the Hf alone, only 56% would be the motion of the group as a whole, so its threshold could be quite different.", "series": "Other records change the material, its ending, the modifier, its coverage, the kicked atoms or the angle.", "method": "Born–Oppenheimer molecular dynamics in plane-wave PAW DFT, with r²SCAN in VASP, a cutoff of 400 eV and no dipole correction. It has Γ alone, Gaussian smearing of 0.08 eV, whose free energy it follows, and the PAW files Cl, H, Hf_pv and O.", "search": "The kicked atoms are given one common velocity, and the rest start still, at 0 K. Velocity Verlet moves them on VASP's forces, with no thermostat and a time step that keeps each move under about 0.1 Å. As bonds stretch, the electrons are solved again from spin-polarised starts, and a lower state is taken. A trial near the threshold then goes back to about where that state became the lower. The energy that it still gains is added to the outward motion of the kicked atoms and their ligands. A trial ends once the leading atom has turned back, or has come clear, with whatever it carries, by 2.5 Å more than the covalent radii's sum and at least 4 Å, or by 0.8 Å less once it's over the whole slab and pulled by under 0.2 eV/Å. One that does neither in 1.6 ps or 700 steps, or that nears the slab's next image, counts as not leaving. One that is clear counts as leaving if it has energy to spare. That is its kinetic energy along the normal, less the binding that remains and the numerical drift of the total energy, of which a hot molecule, or one with atoms that weren't kicked, is charged only its rise's share. The binding comes from the slab and the fragment calculated apart, each neutral and as it stands. Kicks are tried until one that takes it off and one that doesn't lie within 6%. That assumes that a stronger kick never does less, which can fail where the atom runs into others or can take them with it. Where that seemed likely, a weaker kick was tried too.", "limits": "This is one site and one direction, and counts only the first flight. What leaves is taken to be neutral, and the electrons stay in their lowest state that was found. Their total spin is free to change, which a real flight may be too quick for, and would then cost more. There are no vibrations, which would spread the threshold, and no spin–orbit coupling, which would lower it for a heavy open-shell atom. It isn't the ion energy at which sputtering begins, since an ion passes on only part of its energy, and that has to be turned outwards.", "check_against_measurements": "Three thresholds in r²SCAN were checked against electron-beam damage. A threshold's largest part is the energy to free an atom, which was checked by 24 elements' cohesive energies, without zero-point or spin–orbit terms. In r²SCAN those are a mean of 0.36 eV (6%) off, and the differences between elements 0.51 eV (25%), of which 94% have the right sign. The three thresholds meet the marks that were set beforehand, and those differences miss theirs, of 20%. Neither check has a surface of this sort, so it's unchecked.", "slab": "Hf₂₈Cl₈H₆O₅₅, over 119 Å². The slab was cut from a glass that the learned potential PET-MAD-S 1.6 quenched from the melt, and that r²SCAN+rVV10 relaxed to zero stress. Its lower part is held, and carries three split water molecules. That potential placed the water, and annealed the slab, and r²SCAN+rVV10 then chose among several forms. Of the surface before its modification: This is one patch of 1.2 nm² of one glass, whose sites differ from each other and from other patches'. The modified layer is the lowest, in r²SCAN+rVV10 in our DFT code, of those that learned potentials proposed after 10,461 trial structures. A plasma leaves a layer that is less ordered, and often thicker. Its lattice is r²SCAN+rVV10's, from our DFT code. Its free atoms were relaxed in r²SCAN in VASP, to a largest force of 0.04 eV/Å.", "threshold_in_r²SCAN": {"eV": 11.4, "between_eV": [11.18, 11.8], "found": "where the spare energy vanishes, by interpolation", "the_Hf_leaves_just_above_it_as": "HfCl₄", "ratio_to_the_frozen_removal_energy": 0.87}, "the_kicked_atoms": {"about": "In r²SCAN, before the kick. Bader's charges scatter by about 0.1 e between like atoms.", "kicked_mass_Da": 320.3, "depth_of_the_Hf_under_the_highest_atom_Å": 2.37, "bonds_to_the_rest_Å": {"Hf–O": [1.92, 2.03], "Cl–Hf": [2.5, 2.59, 2.65, 2.79]}, "bonds_within_the_group_Å": {"Hf–Cl": [2.38, 2.51, 2.53, 2.76]}, "Bader_charges_e": {"the_kicked_Hf": 2.48, "the_whole_group": -0.12, "mean_of_the_atoms_that_hold_it": {"Hf": 2.54, "O": -1.21}}, "the_slab's_gap_on_these_k_points_eV": 4.23}, "frozen_removal_energy": {"about": "The energy to take the kicked atoms far away with every atom frozen, theirs and the slab's, as single points on the r²SCAN structure. The slab and the free atoms are each neutral, and each the lowest that a few starting spins led to. The other methods start from r²SCAN's electronic states, and only rVV10 has long-range dispersion. Nothing relaxes, so it's more than a desorption energy.", "eV": {"r²SCAN": 13.09, "r²SCAN+rVV10": 13.75, "PBEsol": 12.55, "RPBE": 10.29, "HSE06": 12.84}, "the_methods": "agree that it costs energy", "spread_eV": 3.46, "spread_%_of_r²SCAN's": 26.4, "moments_in_r²SCAN_μB": {"free HfCl₄": 0, "the slab that is left": 0.0}}, "trials_in_r²SCAN": [{"kick_eV": 11.18, "outcome": "HfCl₄ comes clear, but would fall back", "after_fs": 485, "steps_calculated": 163, "highest_rise_of_the_group's_centre_Å": 3.28, "binding_that_remains_eV": 0.11, "spare_eV": -0.16, "drift_of_the_total_energy_%_of_the_kick": 4.5}, {"kick_eV": 11.8, "outcome": "HfCl₄ leaves", "after_fs": 335, "steps_calculated": 113, "highest_rise_of_the_group's_centre_Å": 3.69, "binding_that_remains_eV": 0.11, "spare_eV": 0.36, "drift_of_the_total_energy_%_of_the_kick": 3.0}, {"kick_eV": 12.45, "outcome": "HfCl₄ leaves", "after_fs": 323, "steps_calculated": 109, "highest_rise_of_the_group's_centre_Å": 4.13, "binding_that_remains_eV": 0.08, "spare_eV": 1.02, "drift_of_the_total_energy_%_of_the_kick": 3.0}, {"kick_eV": 18.62, "outcome": "HfCl₄ leaves", "after_fs": 150, "steps_calculated": 52, "highest_rise_of_the_group's_centre_Å": 3.65, "kinetic_energy_along_the_normal_eV": 6.9, "binding_that_remains_eV": 0.2, "spare_eV": 6.52, "drift_of_the_total_energy_%_of_the_kick": 1.2}], "the_slowest_flight_that_left": {"about": "In r²SCAN, after the kick of 11.8 eV. The rise, the kinetic energy and the pull are along the normal, for the centre of mass of the kicked atoms with any ligands that hung on them, less any that have broken away. Their moment is that within the PAW spheres, which hold only part of it.", "columns": ["fs", "rise_Å", "kinetic_energy_eV", "the_cell's_potential_energy_eV", "pull_back_eV_per_Å", "moment_μB"], "rows": [[20.04, 0.51, 9.59, 1.86, 6.39, 0.0], [44.04, 1.03, 6.21, 4.3, 6.24, 0.0], [74.04, 1.54, 3.62, 6.25, 3.5, 0.0], [110.04, 2.02, 2.3, 7.7, 2.52, 0.0], [158.04, 2.5, 1.27, 9.05, 1.65, 0.0], [227.04, 3.02, 0.73, 8.44, 0.51, 0.0], [305.03, 3.51, 0.61, 8.05, 0.1, 0.0]], "hardest_pull_eV_per_Å": 6.61, "at_a_rise_of_Å": 0.72, "as_HfCl₄_comes_clear": {"angle_from_the_normal_deg": 19, "kinetic_energy_of_its_sideways_motion_eV": 0.07, "kinetic_energy_of_its_rotation_and_vibration_eV": 1.5, "kinetic_energy_of_the_slab_eV": 1.3, "largest_move_of_an_atom_of_the_slab_Å": 1.82}}, "tests_of_the_method": {"The frozen removal energy in r²SCAN on a shifted 2×2 mesh": {"eV": 13.1, "difference_eV": 0.01, "difference_%": 0.1}}, "structure": {"about": "In Å, with atoms counted from 0.", "cell": [[11.045, 0.0, 0.0], [-0.301, 10.819, 0.0], [0.0, 0.0, 27.6]], "symbols": ["O", "O", "O", "Hf", "Hf", "O", "O", "O", "Hf", "O", "Hf", "Hf", "O", "O", "O", "O", "O", "Hf", "O", "Hf", "Hf", "O", "O", "O", "O", "O", "O", "Hf", "O", "O", "Hf", "O", "Hf", "Hf", "O", "Hf", "O", "O", "O", "Hf", "O", "H", "H", "O", "H", "H", "O", "H", "H", "O", "Hf", "O", "O", "O", "O", "O", "Hf", "Hf", "O", "O", "Hf", "O", "O", "Hf", "O", "O", "O", "O", "Hf", "O", "Hf", "O", "Hf", "O", "O", "O", "O", "Hf", "Hf", "Hf", "Hf", "O", "O", "O", "Hf", "O", "O", "Hf", "O", "Cl", "Cl", "Cl", "Cl", "Cl", "Cl", "Cl", "Cl"], "positions": [[4.261, 1.958, 4.916], [9.528, 8.735, 4.066], [10.165, 4.413, 4.75], [1.026, 4.792, 4.981], [-0.088, 9.996, 4.558], [4.146, 7.474, 2.655], [6.901, 8.256, 4.61], [1.971, 3.436, 3.627], [3.057, 7.979, 4.209], [5.046, 4.194, 6.951], [2.333, 1.742, 4.914], [5.618, 2.347, 6.356], [9.872, 0.572, 5.287], [7.57, 2.533, 5.751], [1.544, 9.102, 3.87], [0.983, 5.385, 6.872], [2.018, 6.307, 4.3], [8.725, 8.243, 5.782], [9.403, 6.454, 6.39], [8.717, 4.309, 6.109], [5.617, 9.168, 6.042], [10.53, 9.066, 6.431], [4.279, 2.08, 8.061], [5.564, 0.263, 6.567], [1.72, 0.124, 5.932], [3.958, 7.954, 6.117], [6.887, 7.56, 6.973], [8.797, 1.012, 6.78], [7.66, 9.826, 6.836], [9.74, 2.813, 7.216], [-0.152, 6.857, 7.828], [7.726, 4.499, 7.956], [0.732, 10.249, 7.7], [0.517, 3.438, 7.92], [1.548, 3.061, 6.13], [6.206, 5.764, 7.69], [1.466, 8.172, 7.661], [6.846, 1.814, 8.203], [5.192, 9.052, 8.168], [3.387, 7.977, 8.179], [6.962, 5.309, 5.578], [6.879, 6.044, 4.958], [6.892, 8.544, 3.691], [1.034, 0.885, 3.479], [0.503, 1.544, 3.021], [2.618, 3.776, 3.006], [4.565, 9.685, 4.312], [4.377, 10.627, 4.22], [3.936, 6.808, 2.0], [4.163, 6.149, 8.362], [4.048, 3.942, 8.829], [9.347, 8.078, 8.73], [9.978, 0.183, 8.252], [10.31, 5.095, 8.643], [5.802, 4.347, 9.612], [2.819, 10.208, 8.564], [5.228, 0.347, 8.638], [7.327, 8.687, 8.722], [0.989, 1.473, 8.316], [3.817, 2.881, 10.759], [7.441, 3.189, 9.582], [-0.012, 3.156, 10.024], [0.395, 6.936, 9.995], [4.667, 5.384, 13.249], [6.722, 6.856, 9.392], [0.454, 9.841, 9.738], [4.47, 0.245, 10.552], [6.7, 10.439, 9.504], [10.77, 1.071, 9.993], [8.319, 4.702, 10.763], [10.327, 5.129, 10.623], [8.841, 1.774, 10.223], [2.335, 10.194, 10.608], [2.095, 4.076, 9.239], [6.483, 1.847, 10.922], [7.862, 8.626, 10.828], [2.921, 8.166, 10.272], [9.992, 8.552, 10.629], [7.474, 6.543, 11.2], [7.896, 0.238, 11.122], [4.808, 1.696, 11.953], [1.67, 1.164, 10.899], [9.527, 10.473, 11.223], [0.979, 5.053, 11.714], [1.806, 3.202, 11.177], [9.459, 6.795, 11.581], [3.597, 5.52, 11.531], [2.092, 6.734, 11.442], [6.161, 6.4, 12.602], [3.127, 10.719, 13.124], [2.938, 7.161, 13.761], [6.741, -0.015, 13.241], [3.038, 3.176, 13.522], [4.888, 5.461, 15.616], [-0.196, 2.51, 12.74], [0.711, 8.758, 12.473], [6.209, 3.405, 13.306]], "held_atoms": [0, 1, 2, 3, 4, 5, 6, 7, 8, 9, 10, 11, 12, 13, 14, 15, 16, 17, 18, 19, 20, 21, 22, 23, 24, 25, 26, 27, 28, 29, 30, 31, 32, 33, 34, 35, 36, 37, 38, 39, 40, 41, 42, 43, 44, 45, 46, 47, 48], "kicked_atoms": [63, 93, 96, 90, 92], "direction_of_the_kick": [0, 0, 1], "moves_of_over_0.2_Å_by_the_end_of_the_trial_at_11.8_eV": {"O 52": [-0.18, 0.08, 0.13], "O 59": [-0.09, 0.05, 0.88], "O 61": [-0.02, -0.02, 0.27], "Hf 63": [0.36, -0.12, 4.06], "O 66": [-0.19, 0.17, -0.13], "O 69": [0.23, -0.17, -0.01], "Hf 70": [0.19, 0.02, -0.11], "O 73": [0.09, -0.23, -0.02], "O 75": [0.22, 0.03, -0.08], "Hf 78": [0.3, -0.09, -0.05], "Hf 80": [0.03, -0.28, 0.03], "O 81": [-0.18, -0.08, 0.18], "O 83": [0.29, 0.0, -0.21], "Hf 84": [-0.02, -0.12, 0.29], "O 85": [0.31, -0.03, -0.01], "O 86": [-0.25, 1.35, 1.19], "O 88": [0.52, 0.04, -0.05], "Cl 89": [0.15, -0.23, 0.08], "Cl 90": [3.19, 0.08, 3.21], "Cl 91": [0.01, 0.17, 0.18], "Cl 92": [-0.14, 1.88, 4.99], "Cl 93": [1.3, -1.73, 2.98], "Cl 94": [1.28, 0.56, 0.98], "Cl 96": [-1.24, 1.47, 1.71]}}, "run_times": ["r²SCAN relaxation in VASP (97 atoms): 701 s on 16 vCPUs (AMD EPYC).", "single point in VASP (r²SCAN), 8 runs (92 to 97 atoms): 433 to 1,358 s each on 16 vCPUs (AMD EPYC, Intel Xeon).", "single points of a free atom or molecule in VASP, in several spin states (r²SCAN), 5 runs (5 atoms): 181 to 512 s each on 16 vCPUs (AMD EPYC, Intel Xeon).", "a leg of a r²SCAN trajectory in VASP, 8 runs (97 atoms): 2,553 to 4,985 s each on 16 vCPUs (AMD EPYC, Intel Xeon).", "single points in VASP (r²SCAN, r²SCAN+rVV10, PBEsol, RPBE), 2 runs (92 to 97 atoms): 263 to 461 s each on 16 vCPUs (AMD EPYC, Intel Xeon).", "single points of a free atom or molecule in VASP, in several spin states (r²SCAN, r²SCAN+rVV10, PBEsol, RPBE) (5 atoms): 386 s on 16 vCPUs (AMD EPYC).", "r²SCAN single point in VASP, with Bader's charges by critic2 (97 atoms): 136 s on 16 vCPUs (AMD EPYC).", "single points in VASP (r²SCAN, HSE06), 2 runs (92 to 97 atoms): 1,061 to 1,170 s each on 16 vCPUs (AMD EPYC).", "single points of a free atom or molecule in VASP, in several spin states (r²SCAN, HSE06) (5 atoms): 549 s on 16 vCPUs (AMD EPYC)."]}